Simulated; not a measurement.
{"material": "amorphous Si₄₈Se₃₂Te₂₀", "family": "selector and phase-change alloys", "design": {"base": "Si", "second": "Se", "second_percent": 32, "third": "Te", "third_percent": 20, "fourth": null, "fourth_percent": 0}, "nominal_atomic_percent": {"Se": 32.0, "Si": 48.0, "Te": 20.0}, "method": "One cell of this glass, which learned potentials quenched from the melt and DFT then relaxed. One cell's values scatter about the glass's. The melts were cooled under a load, which was chosen to bring six trial glasses near their measured densities. So fast a quench leaves more disorder than a real glass has, and the composition may really crystallise or unmix. VASP then calculated the cells in r²SCAN+rVV10 at one k-point, without spin. A cell counts as relaxed if no force is over 0.15 eV/Å. A learned potential proposes how the ions follow a strain or a field, and directions in which it slides are pinned. That can leave one cell's modulus a fifth too high. The moduli are Voigt's averages, an upper bound. Neighbours are counted within 0.4 Å of the sum of their covalent radii but not across four-membered rings, and their means are over the atoms. The mean bond length averages each kind of bond's median. The formation energy is from the elements' crystals and molecules, whose runs had their own cutoff and k-meshes, with no correction. The electrons' responses are plain r²SCAN's. The spectrum is of independent electrons on a finer mesh, with the empty bands raised by HSE06's shift. Tauc's line is fitted where α is 100,000 to 400,000 per cm. The index is at 1550 nm, from that spectrum alone. The index leaves out the defects' absorption, below the Tauc gap or under 0.25 eV in r²SCAN. A nearly gapless cell's index can be a fifth from the others'.", "check_against_measurements": {"summary": "Against measurements on chalcogenide films and glasses, this method's mean error, and its root-mean-square error in a change, were: density 3% low and 4% (32 cases, and 1 with no value); Young's modulus 14% low and 20% (32 cases); index 7% high and 11% (18 cases); dielectric constant κ 4% high and 24% (8 cases, and 2 with no value); Tauc gap 22% low and 29% (27 cases). Over amorphous materials of all sorts, they were 1% high and 2% for 50 bond lengths, and 1% high and 13% for 53 coordination numbers. Between like materials the Tauc gap did no better than predicting no change. There were too few cases to judge dielectric constant κ. No formation energy or thermal conductivity was compared.", "properties": {"density": {"bar": "met", "least_change_taken_as_resolved": "10%"}, "Young's modulus": {"bar": "missed, with an error in a change of 20%, against a bar of 13% and 44% for predicting no change", "least_change_taken_as_resolved": "22%"}, "refractive index": {"bar": "missed, with an error in a change of 11%, against a bar of 3.5% and 22% for predicting no change", "least_change_taken_as_resolved": "13%"}, "mean bond length": {"bar": "missed, with an error in a change of 2.7% among films, against a bar of 2% and 22% for predicting no change", "least_change_taken_as_resolved": "4%"}, "mean coordination number": {"bar": "missed, with an error in a change of 13% (15% among films), against a bar of 10% and 69% for predicting no change", "least_change_taken_as_resolved": "17%"}}, "failed": {"Tauc gap, between like materials": "an error in a change of 29%, against a bar of 9% and 24% for predicting no change"}}, "atoms_in_the_cell": {"Se": 32, "Si": 48, "Te": 20}, "density_g_per_cm3": 3.532, "youngs_modulus_gpa": 24.897, "mean_coordination": 2.96, "mean_bond_length_angstrom": 2.385, "formation_energy_ev_per_atom": -0.138, "bulk_modulus_gpa": 18.995, "shear_modulus_gpa": 9.714, "failures": [], "structure_from_the_learned_potential": {"cubic_cell_side_angstrom": 14.315, "positions_angstrom": {"Se": [[5.155, 9.494, 0.349], [12.602, 11.261, 5.592], [7.765, 5.582, 1.538], [1.639, 0.735, 11.566], [1.676, 12.829, 14.237], [5.24, 13.256, 1.033], [2.514, 10.397, 9.036], [11.146, 11.301, 2.169], [12.735, 5.73, 8.836], [5.129, 2.287, 2.462], [9.594, 3.107, 13.389], [4.291, 5.256, 14.127], [9.911, 13.334, 5.533], [12.301, 13.703, 13.623], [9.003, 2.18, 2.887], [1.687, 9.004, 14.3], [13.058, 1.959, 9.364], [1.974, 1.702, 1.605], [9.003, 2.065, 6.752], [4.336, 11.849, 12.066], [9.027, 13.375, 0.147], [7.119, 7.109, 12.518], [12.627, 5.116, 4.2], [12.662, 2.568, 1.347], [10.831, 8.109, 4.498], [5.63, 4.22, 10.768], [9.171, 9.458, 14.302], [8.599, 5.4, 5.786], [1.424, 11.925, 3.619], [6.56, 0.227, 4.903], [14.014, 4.756, 11.944], [0.323, 8.265, 4.491]], "Si": [[4.228, 8.976, 9.689], [5.111, 10.762, 4.694], [7.597, 3.878, 14.301], [5.568, 10.773, 10.472], [5.469, 5.905, 1.678], [7.784, 13.559, 10.61], [10.523, 9.212, 12.488], [2.337, 11.12, 11.203], [1.68, 9.017, 12.003], [3.713, 13.373, 7.601], [8.732, 6.166, 11.172], [14.142, 0.956, 2.09], [7.902, 4.131, 10.21], [7.031, 0.118, 0.252], [13.777, 9.417, 0.385], [10.773, 6.88, 12.162], [6.684, 4.241, 5.133], [12.832, 6.505, 11.022], [6.842, 13.661, 8.448], [6.395, 11.264, 1.113], [10.946, 10.383, 4.241], [12.749, 7.306, 3.559], [13.826, 8.67, 11.142], [7.75, 2.191, 4.821], [8.129, 14.281, 6.566], [7.079, 10.926, 3.395], [13.12, 12.222, 12.075], [7.175, 2.137, 1.464], [13.936, 13.204, 0.895], [12.714, 9.986, 12.706], [5.043, 4.404, 3.415], [5.378, 8.196, 2.222], [6.17, 5.069, 12.833], [1.023, 12.871, 12.031], [8.049, 11.369, 13.815], [5.336, 11.875, 8.388], [13.987, 4.04, 9.766], [8.931, 11.375, 4.878], [13.42, 11.126, 1.953], [7.777, 5.127, 7.967], [14.128, 10.459, 4.113], [5.838, 10.223, 6.842], [13.877, 4.169, 2.494], [0.946, 1.262, 9.453], [7.63, 11.36, 11.467], [1.294, 2.912, 3.428], [13.037, 7.349, 1.23], [8.564, 2.249, 11.523]], "Te": [[4.833, 8.019, 7.478], [14.285, 1.146, 4.63], [0.757, 5.871, 1.105], [8.602, 7.297, 8.924], [3.279, 7.238, 11.193], [5.438, 4.455, 7.296], [7.603, 8.453, 3.345], [2.842, 4.445, 4.713], [8.349, 10.133, 6.963], [6.357, 0.867, 12.117], [2.009, 3.497, 8.938], [11.039, 6.105, 0.266], [3.643, 8.859, 3.895], [10.031, 0.406, 10.599], [3.671, 12.902, 4.966], [4.954, 1.088, 8.384], [12.479, 12.412, 9.618], [9.608, 10.278, 10.405], [13.151, 9.75, 8.93], [1.21, 13.603, 7.889]]}}, "structure_relaxed_by_dft": {"cubic_cell_side_angstrom": 14.457, "positions_angstrom": {"Se": [[5.121, 9.645, 0.518], [12.921, 11.503, 5.428], [7.835, 5.565, 1.623], [1.564, 0.726, 11.726], [1.62, 12.842, 14.319], [5.336, 13.366, 1.074], [2.582, 10.582, 9.177], [11.089, 11.331, 2.141], [12.965, 5.816, 8.893], [5.182, 2.288, 2.507], [9.656, 3.205, 13.546], [4.368, 5.352, 14.324], [9.94, 13.457, 5.641], [12.413, 13.821, 13.658], [9.021, 2.157, 2.975], [1.588, 9.08, 14.412], [13.284, 2.008, 9.373], [1.95, 1.713, 1.46], [9.067, 2.09, 6.821], [4.336, 12.01, 12.262], [9.105, 13.485, 0.173], [7.263, 7.116, 12.728], [12.752, 5.224, 4.131], [12.761, 2.538, 1.367], [11.047, 8.278, 4.615], [5.729, 4.256, 10.965], [9.269, 9.53, 14.363], [8.567, 5.432, 5.894], [1.678, 11.773, 3.031], [6.524, 0.267, 5.112], [13.946, 4.778, 12.073], [0.365, 8.433, 4.177]], "Si": [[4.296, 9.157, 9.87], [5.2, 10.893, 4.867], [7.648, 3.896, 0.04], [5.599, 10.963, 10.678], [5.547, 5.976, 1.751], [7.915, 13.692, 10.826], [10.602, 9.32, 12.52], [2.35, 11.267, 11.345], [1.65, 9.162, 12.121], [3.926, 13.574, 7.71], [8.819, 6.229, 11.271], [14.293, 0.898, 2.005], [7.985, 4.178, 10.332], [7.116, 0.106, 0.292], [13.798, 9.494, 0.297], [10.874, 6.991, 12.19], [6.681, 4.246, 5.213], [12.943, 6.6, 11.082], [7.008, 13.777, 8.654], [6.488, 11.366, 1.218], [11.151, 10.566, 4.278], [12.874, 7.44, 3.497], [13.958, 8.769, 11.216], [7.752, 2.187, 4.922], [8.173, 14.437, 6.691], [7.169, 10.989, 3.496], [13.237, 12.311, 12.129], [7.238, 2.133, 1.51], [14.021, 13.261, 0.833], [12.802, 10.069, 12.741], [5.104, 4.412, 3.437], [5.49, 8.274, 2.326], [6.247, 5.105, 13.034], [0.99, 12.99, 12.12], [8.127, 11.46, 14.001], [5.446, 12.033, 8.581], [14.128, 4.093, 9.89], [9.065, 11.464, 4.95], [13.366, 11.223, 1.818], [7.728, 5.158, 8.056], [14.373, 10.677, 3.792], [5.964, 10.393, 7.017], [13.99, 4.186, 2.465], [1.038, 1.318, 9.58], [7.666, 11.501, 11.675], [1.296, 2.891, 3.33], [13.075, 7.426, 1.152], [8.641, 2.301, 11.685]], "Te": [[4.904, 8.2, 7.654], [0.121, 1.005, 4.537], [0.636, 5.907, 0.997], [8.547, 7.345, 9.027], [3.342, 7.42, 11.387], [5.381, 4.525, 7.327], [7.797, 8.549, 3.258], [2.871, 4.396, 4.657], [8.482, 10.164, 7.01], [6.458, 0.896, 12.263], [2.082, 3.615, 9.278], [11.068, 6.246, 0.166], [3.911, 8.787, 4.198], [10.139, 0.458, 10.814], [3.532, 12.808, 5.251], [5.176, 1.068, 8.758], [12.643, 12.468, 9.653], [9.585, 10.406, 10.502], [13.236, 9.777, 8.996], [1.41, 13.904, 7.927]]}}, "run_times": ["melt and quench on a learned NEP in LAMMPS, and an anneal on PET-MAD-S 1.6, 6 runs (100 atoms): 922 to 1,605 s each on 4 vCPUs (AMD EPYC).", "r²SCAN+rVV10 relaxation in VASP, 6 runs (100 atoms): 298 to 776 s each on 16 vCPUs (AMD EPYC, Intel Xeon).", "r²SCAN response to a field in VASP, 4 runs (100 atoms): 1,409 to 2,392 s each on 16 vCPUs (AMD EPYC).", "r²SCAN+rVV10 force constants in VASP, 4 runs (100 atoms): 327 to 518 s each on 16 vCPUs (Intel Xeon).", "r²SCAN+rVV10 elastic constants in VASP, 6 runs (100 atoms): 694 to 1,264 s each on 16 vCPUs (AMD EPYC, Intel Xeon).", "HSE06 levels in VASP, 4 runs (100 atoms): 99 to 231 s each on 16 vCPUs (AMD EPYC, Intel Xeon).", "r²SCAN optical spectrum in VASP, 4 runs (100 atoms): 353 to 601 s each on 16 vCPUs (AMD EPYC)."]}